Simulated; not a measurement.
{"material": "amorphous Al₀.₈La₀.₂O₁.₅ on GaN", "family": "amorphous insulators on GaN and silicon carbide", "design": {"channel": "GaN", "host": "Al", "guest": "La", "share": 0.2, "nitrogen": 0}, "what": "one cell of amorphous Al₀.₈La₀.₂O₁.₅", "formula": "Al37La9O69", "method": "Quenched from the melt with the learned potential PET-MAD, which also gave the vibrations, and relaxed with its cell in r²SCAN (our DFT code). The gap with vibrations is from one snapshot, so its difference from the gap at rest is noisy. A gap is at Γ. It passes over one filled level for every 20 anions, and up to as many empty ones that are spread over fewer than ten atoms. Our DFT code is version 0.2.0, and VASP is version 6.6.1, in our patched build r10. PET-MAD gives forces in two ways, as the gradient of its energy and by a quicker direct prediction, which needn't agree with it. This cell was quenched with the gradient, and the glasses in the method's own check against measurements with the direct forces. The optical permittivity is from r²SCAN in VASP.", "check_against_measurements": {"summary": "Barriers for holes were compared with 18 photoemission values from three groups, mostly of simple oxides on GaN. A change of insulator within one group's values was 0.63 eV off, against 1.03 eV for predicting no change, but among the metal oxides alone it was hardly better than predicting no change. Barriers for electrons failed the same check (1.6 eV off, no better than no change), and oxynitrides, the interface's own dipole and the other properties are unchecked.", "properties": {"barrier for holes": {"bar": "missed, with an error in a change of 0.63 eV, where 0.5 was allowed and predicting no change gives 1.03", "least_change_taken_as_resolved": "0.65 eV"}}, "failed": {"barrier for electrons": "an error in a change of 1.63 eV, against a bar of 0.50 and 1.60 for predicting no change"}}, "known_limit": "Against 12 measured cases on GaN and SiC, ten of this method's conduction edges were within about 0.8 eV, as often high as low. MgO's was about 3 eV too low, and that of an oxide of Al and Ti 1.5 eV too high. So a change in the barrier for electrons between insulators was no better than predicting none.", "caveats": ["By our own rule, a cell is partly crystallised if its cations' strongest Bragg peak is over half a perfect crystal's. Glassy ones have 0.15 to 0.4 of it, and some lie between.", "The hybrid's gaps of these glasses can miss those of real films by about 2 eV either way. Silica's is 9.9 eV against a measured 8.9 (Afanas'ev and Stesmans, 2000), and MgO's barriers on GaN are 2.3 eV for holes and 0.1 for electrons, against a measured 1.2 and 2.8 (Supardan and colleagues, 2019)."], "quench_ps": 14.4, "partly_crystallised": false, "density_g_cm3": 3.751, "optical_permittivity_zz": 2.993, "gap_ev": {"r2scan": 4.399, "hse06": 5.451, "dielectric_dependent_pbe0": 6.992, "dielectric_dependent_pbe0_with_vibrations": 6.865}, "cations": {"Al": {"anions_around": 4.189, "median_bond_angstrom": 1.78}, "La": {"anions_around": 7.333, "median_bond_angstrom": 2.524}}, "largest_force_left_ev_angstrom": 0.028, "structure_from_learned_potential": {"lattice_angstrom": [[11.425, 0.0, 0.0], [0.0, 11.425, 0.0], [0.0, 0.0, 11.425]], "sites_fractional": [["O", 0.6211, 0.4316, 0.6474], ["Al", 0.4818, 0.9051, 0.7025], ["Al", 0.0856, 0.3329, 0.5589], ["O", 0.076, 0.2917, 0.1725], ["O", 0.0272, 0.2851, 0.8793], ["O", 0.644, 0.3469, 0.1866], ["O", 0.3258, 0.6463, 0.9697], ["Al", 0.0934, 0.788, 0.0351], ["O", 0.2159, 0.2773, 0.4975], ["O", 0.9688, 0.8817, 0.3131], ["O", 0.6934, 0.5907, 0.8222], ["O", 0.3472, 0.598, 0.4787], ["O", 0.4143, 0.4161, 0.3116], ["O", 0.095, 0.7086, 0.9], ["O", 0.8627, 0.3238, 0.0834], ["Al", 0.3323, 0.5436, 0.3346], ["La", 0.7378, 0.9666, 0.2687], ["O", 0.3965, 0.0168, 0.7696], ["O", 0.1782, 0.0641, 0.8814], ["La", 0.2422, 0.2579, 0.2819], ["Al", 0.6879, 0.6677, 0.1594], ["Al", 0.0649, 0.5212, 0.3503], ["Al", 0.2953, 0.8196, 0.2365], ["La", 0.4715, 0.8842, 0.4186], ["Al", 0.809, 0.506, 0.353], ["O", 0.5967, 0.969, 0.607], ["Al", 0.6724, 0.027, 0.977], ["Al", 0.6964, 0.8456, 0.597], ["Al", 0.7119, 0.709, 0.4137], ["O", 0.9333, 0.0714, 0.1921], ["O", 0.2871, 0.6441, 0.7499], ["O", 0.5968, 0.0541, 0.3867], ["O", 0.7017, 0.598, 0.2975], ["O", 0.6086, 0.0953, 0.8504], ["O", 0.4491, 0.4859, 0.8265], ["Al", 0.249, 0.005, 0.0071], ["O", 0.3976, 0.8255, 0.6035], ["O", 0.7142, 0.2077, 0.5686], ["O", 0.2789, 0.8309, 0.3879], ["Al", 0.3111, 0.2031, 0.5991], ["O", 0.999, 0.1995, 0.5506], ["Al", 0.9364, 0.5579, 0.5725], ["O", 0.1991, 0.8604, 0.7501], ["O", 0.4351, 0.2565, 0.9193], ["Al", 0.4847, 0.392, 0.9425], ["O", 0.7946, 0.8388, 0.4751], ["O", 0.612, 0.0435, 0.115], ["O", 0.6159, 0.7256, 0.5365], ["Al", 0.4932, 0.3517, 0.1993], ["Al", 0.6935, 0.7641, 0.8347], ["Al", 0.7272, 0.3942, 0.0707], ["Al", 0.2394, 0.0092, 0.7508], ["O", 0.7792, 0.816, 0.7166], ["O", 0.7753, 0.3744, 0.42], ["O", 0.8314, 0.6073, 0.4685], ["Al", 0.0705, 0.9995, 0.2372], ["O", 0.9788, 0.8954, 0.0053], ["Al", 0.8402, 0.8315, 0.0191], ["Al", 0.855, 0.1332, 0.5727], ["O", 0.2079, 0.4353, 0.908], ["O", 0.5587, 0.6766, 0.0847], ["La", 0.4792, 0.6116, 0.6472], ["La", 0.2068, 0.7406, 0.5521], ["O", 0.0738, 0.6699, 0.3793], ["O", 0.0118, 0.6715, 0.6375], ["Al", 0.736, 0.3665, 0.5685], ["Al", 0.8074, 0.5812, 0.9274], ["O", 0.2729, 0.252, 0.7365], ["O", 0.347, 0.6649, 0.221], ["O", 0.8461, 0.0759, 0.7122], ["O", 0.1193, 0.0827, 0.3609], ["O", 0.8557, 0.0568, 0.4399], ["Al", 0.454, 0.118, 0.8761], ["O", 0.4271, 0.2066, 0.1945], ["Al", 0.7578, 0.1524, 0.8111], ["O", 0.3992, 0.0429, 0.0033], ["Al", 0.1005, 0.0744, 0.5129], ["O", 0.6411, 0.3915, 0.938], ["O", 0.6291, 0.8047, 0.3177], ["La", 0.9988, 0.129, 0.0017], ["O", 0.0332, 0.4593, 0.4873], ["O", 0.8027, 0.1038, 0.9517], ["O", 0.7084, 0.882, 0.9478], ["La", 0.0369, 0.4596, 0.0569], ["O", 0.9144, 0.4864, 0.886], ["Al", 0.1651, 0.3238, 0.8123], ["O", 0.1457, 0.8487, 0.1945], ["O", 0.2228, 0.068, 0.6068], ["Al", 0.9321, 0.3754, 0.7804], ["O", 0.7657, 0.5495, 0.0719], ["Al", 0.4224, 0.6154, 0.0874], ["O", 0.9377, 0.4791, 0.2716], ["O", 0.79, 0.7863, 0.1531], ["O", 0.8438, 0.7249, 0.9102], ["O", 0.2358, 0.8529, 0.9907], ["O", 0.4517, 0.1715, 0.556], ["Al", 0.0379, 0.7535, 0.2602], ["Al", 0.9232, 0.9176, 0.4544], ["Al", 0.5886, 0.1164, 0.5263], ["Al", 0.2407, 0.7514, 0.8635], ["O", 0.0733, 0.3855, 0.7002], ["Al", 0.677, 0.4344, 0.7908], ["O", 0.0331, 0.9383, 0.5559], ["O", 0.7835, 0.3047, 0.7877], ["La", 0.897, 0.2561, 0.2706], ["O", 0.1959, 0.4746, 0.2929], ["O", 0.4434, 0.4534, 0.0804], ["O", 0.3959, 0.9377, 0.2165], ["La", 0.9813, 0.8223, 0.7636], ["Al", 0.3093, 0.5379, 0.861], ["O", 0.0287, 0.6757, 0.1277], ["O", 0.5524, 0.7918, 0.777], ["Al", 0.4606, 0.0615, 0.1464], ["O", 0.8595, 0.4408, 0.6444], ["O", 0.1668, 0.0625, 0.1243]]}, "structure_after_r2scan": {"lattice_angstrom": [[11.308, 0.077, 0.062], [0.077, 11.207, -0.072], [0.062, -0.072, 11.712]], "sites_fractional": [["O", 0.6142, 0.4401, 0.6498], ["Al", 0.4802, 0.9073, 0.6983], ["Al", 0.0847, 0.3357, 0.5607], ["O", 0.0809, 0.2957, 0.1703], ["O", 0.0229, 0.2793, 0.8662], ["O", 0.6556, 0.3429, 0.1923], ["O", 0.3323, 0.6378, 0.9722], ["Al", 0.0923, 0.7856, 0.0317], ["O", 0.2133, 0.2712, 0.4972], ["O", 0.9656, 0.8839, 0.3082], ["O", 0.6826, 0.5901, 0.8323], ["O", 0.3453, 0.6037, 0.476], ["O", 0.4241, 0.4169, 0.3186], ["O", 0.0951, 0.7025, 0.9002], ["O", 0.8697, 0.3185, 0.0811], ["Al", 0.3346, 0.5441, 0.3364], ["La", 0.7393, 0.9722, 0.2668], ["O", 0.394, 0.0177, 0.7699], ["O", 0.1818, 0.0662, 0.8835], ["La", 0.2441, 0.2556, 0.279], ["Al", 0.6902, 0.6666, 0.1613], ["Al", 0.0658, 0.5207, 0.3514], ["Al", 0.2967, 0.8214, 0.2395], ["La", 0.4719, 0.8913, 0.4197], ["Al", 0.8072, 0.5053, 0.3588], ["O", 0.5971, 0.9712, 0.6077], ["Al", 0.6726, 0.0305, 0.9725], ["Al", 0.6993, 0.846, 0.5981], ["Al", 0.7143, 0.7145, 0.4129], ["O", 0.9351, 0.0748, 0.1917], ["O", 0.2986, 0.6372, 0.7559], ["O", 0.5995, 0.0582, 0.3899], ["O", 0.7051, 0.6009, 0.2979], ["O", 0.6058, 0.0993, 0.8507], ["O", 0.4677, 0.4689, 0.8365], ["Al", 0.2501, 0.0032, 0.0056], ["O", 0.3938, 0.8302, 0.6007], ["O", 0.712, 0.2104, 0.5716], ["O", 0.2768, 0.8405, 0.3862], ["Al", 0.3097, 0.2028, 0.5993], ["O", 0.9986, 0.2014, 0.5526], ["Al", 0.9356, 0.5604, 0.5713], ["O", 0.1959, 0.8575, 0.7519], ["O", 0.4178, 0.2501, 0.9321], ["Al", 0.484, 0.3783, 0.9609], ["O", 0.797, 0.8431, 0.4778], ["O", 0.6178, 0.0466, 0.1111], ["O", 0.6151, 0.7292, 0.5326], ["Al", 0.5025, 0.3487, 0.2088], ["Al", 0.6873, 0.7614, 0.833], ["Al", 0.7315, 0.3883, 0.0719], ["Al", 0.2365, 0.0091, 0.7521], ["O", 0.7762, 0.8061, 0.7159], ["O", 0.7725, 0.3756, 0.4285], ["O", 0.8314, 0.6107, 0.4692], ["Al", 0.073, 0.0017, 0.2349], ["O", 0.9758, 0.8946, 0.004], ["Al", 0.8354, 0.8306, 0.0152], ["Al", 0.8547, 0.1349, 0.5709], ["O", 0.2105, 0.4329, 0.906], ["O", 0.5586, 0.6768, 0.0929], ["La", 0.4755, 0.6144, 0.6353], ["La", 0.2014, 0.7521, 0.547], ["O", 0.0746, 0.6732, 0.3744], ["O", 0.0126, 0.6755, 0.6339], ["Al", 0.734, 0.3718, 0.5765], ["Al", 0.8015, 0.5764, 0.9276], ["O", 0.2764, 0.2609, 0.7315], ["O", 0.3458, 0.6636, 0.2234], ["O", 0.843, 0.0706, 0.7044], ["O", 0.1208, 0.0848, 0.3583], ["O", 0.8584, 0.0639, 0.4362], ["Al", 0.4497, 0.1141, 0.8787], ["O", 0.4333, 0.2044, 0.1949], ["Al", 0.7571, 0.1526, 0.8053], ["O", 0.4037, 0.0321, 0.0026], ["Al", 0.105, 0.0792, 0.5091], ["O", 0.6406, 0.3795, 0.948], ["O", 0.6327, 0.8111, 0.3199], ["La", 0.9988, 0.136, 0.0039], ["O", 0.0351, 0.4619, 0.4864], ["O", 0.8054, 0.1021, 0.9409], ["O", 0.7027, 0.8808, 0.9437], ["La", 0.0387, 0.4625, 0.0531], ["O", 0.9144, 0.4842, 0.8868], ["Al", 0.1615, 0.3264, 0.8069], ["O", 0.1476, 0.8498, 0.1931], ["O", 0.2202, 0.0672, 0.6111], ["Al", 0.9245, 0.3773, 0.7762], ["O", 0.767, 0.5464, 0.0715], ["Al", 0.4231, 0.6133, 0.0922], ["O", 0.9373, 0.4783, 0.2766], ["O", 0.789, 0.7881, 0.1481], ["O", 0.8419, 0.7213, 0.9086], ["O", 0.234, 0.8492, 0.9873], ["O", 0.4497, 0.1682, 0.5542], ["Al", 0.0387, 0.7536, 0.256], ["Al", 0.9253, 0.9207, 0.449], ["Al", 0.5907, 0.1186, 0.5279], ["Al", 0.241, 0.7464, 0.8626], ["O", 0.0718, 0.3924, 0.6985], ["Al", 0.6377, 0.4384, 0.8004], ["O", 0.0391, 0.9379, 0.5445], ["O", 0.7727, 0.308, 0.7815], ["La", 0.8955, 0.259, 0.2709], ["O", 0.1999, 0.4717, 0.2977], ["O", 0.4465, 0.4487, 0.0921], ["O", 0.4001, 0.9368, 0.2161], ["La", 0.9775, 0.8191, 0.767], ["Al", 0.3219, 0.5293, 0.8629], ["O", 0.0327, 0.6732, 0.1261], ["O", 0.5479, 0.7913, 0.7709], ["Al", 0.4638, 0.0571, 0.1417], ["O", 0.8599, 0.4446, 0.6427], ["O", 0.1703, 0.0631, 0.1234]]}, "run_times": ["r²SCAN and HSE06 on the channel's crystal in our DFT code (4 atoms): 11 s on 16 vCPUs (Intel Xeon).", "melt and quench of the insulator on the channel with PET-MAD, 10 runs (302 atoms): 1,534 to 2,166 s each on 16 vCPUs (AMD EPYC, Intel Xeon).", "r²SCAN relaxation of the stack in our DFT code, 10 runs (392 atoms): 335 to 728 s each on 16 vCPUs (AMD EPYC, Intel Xeon).", "melt, quench and vibrations of the glass with PET-MAD, on its energy's gradient, 6 runs (115 atoms): 4,424 to 4,764 s each on 4 vCPUs (AMD EPYC).", "r²SCAN relaxation of the glass in our DFT code, 6 runs (115 atoms): 152 to 346 s each on 16 vCPUs (Intel Xeon).", "levels of the glass in our DFT code, once with HSE06 and twice with dielectric-dependent PBE0, 6 runs (115 atoms): 181 to 581 s each on 16 vCPUs (AMD EPYC, Intel Xeon)."]}